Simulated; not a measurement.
{"formula": "NaCdAs", "space_group": "Pnma", "property": "point defect", "of": {"defect": "interstitial Na"}, "method": {"name": "HSE06 supercell at one k-point, with the atoms held where r²SCAN left them after a search in PBEsol, and corrected for its size", "program": "VASP 6.6.1, with our DFT code for the band gap and the permittivities, and pydefect 0.10.1 for the correction", "known_error": "This sort of defect wasn't checked systematically, but donors' levels deeper than 0.1 eV were 0.3 eV from measured ones on average, and anion vacancies' 0.5 eV; those tests had no host whose gap r²SCAN closes."}, "notes": ["A shallow level's depth isn't the hybrid's own, since the model takes its mass and permittivity from the study in r²SCAN."], "caution": "Some of these results are doubtful; see the notes after them.", "values": {"host_band_gap_eV": 0.23, "stable_charges": [1, 0], "transition_levels": [{"charges": "+1/0", "above_valence_band_eV": 0.23, "below_conduction_band_eV": 0.0, "kind": "shallow donor"}]}, "structure": {"cell": {"a": 7.549, "b": 4.461, "c": 8.071}, "sites": [["Na", "4c", 0.018, 0.25, 0.1741], ["Cd", "4c", 0.1507, 0.25, 0.5749], ["As", "4c", 0.2782, 0.25, 0.8912]], "relaxed_in": "r²SCAN", "starting_structure": "a measured one from the Crystallography Open Database"}, "ground_state": {"method": "r²SCAN", "program": "our DFT code", "energy_above_hull_meV_per_atom": 0, "magnetic_order": "none"}, "notes_on_the_results": {"notes": ["Charges from +1 to −1 were calculated, in a supercell of 48 atoms whose images lie 11.1 Å apart. There, at one mean-value k-point, away from Γ, VASP relaxed seven defect structures with PBEsol, and then, with r²SCAN, the best at each charge that the defect held. A relaxation stops, often at its first step in the second functional, once it is predicted to gain under 4 meV more in the first or 8 meV in the second, and that gain is counted. One that runs out of steps may have up to 50 meV left. The size correction (after Kumagai and Oba) uses a static permittivity of 22, from our DFT code's perturbation theory with r²SCAN. That functional gives this crystal a direct gap of only 0.09 eV, so the permittivity is a rough one, from a coarse k-mesh that avoids the points of high symmetry.", "VASP then ran HSE06 on two of the defect's structures and on the perfect cell, with the atoms held. Those are the states that were stable in r²SCAN or might become so, and the hybrid hasn't tested any other charge. The valence-band top is the perfect cell's highest level, moved by r²SCAN's step from its k-point to the true top, and the gap of 0.2 eV is HSE06's by our DFT code.", "As the Fermi level rises through the gap, the defect's charge goes from +1 to 0. (+1/0) is shallow: no deeper state of its electron was found, and a hydrogen-like model with a calculated band mass of 0.056 free-electron masses binds it by under 0.01 eV. No negative state was found to be stable in the gap.", "Counting from the valence-band top, the study from r²SCAN's energies, in the same gap, has (+1/0) shallow, under 0.01 eV from the conduction-band bottom by a hydrogen-like model.", "At a charge of +1, it has 3 Na at 2.61 to 2.82 Å, 2 Cd at 2.71 to 3.17 Å and 4 As at 2.71 to 3.04 Å.", "In HSE06 some of the charge is in a band at a charge of 0, so that state is left out.", "These further numbers aren't settled. A state at a charge of 0 isn't counted, since some of the charge is in a band. If it is counted, then by HSE06's own states, at +1 and 0, (+1/0) lies 1.26 eV inside the conduction band. The energy of so spread an electron depends on the cell. At its one k-point, the perfect crystal's lowest empty level lies 1.57 eV above the conduction-band bottom, and the electron gains up to 0.12 eV by exchange with itself.", "Only its likeliest places were calculated, so a lower one may have been missed. With so narrow a gap in r²SCAN the bands are far from parabolic, so the band mass is rough, and so is a shallow level's depth. Only the nearest neighbours are listed, so longer bonds may be left out.", "The remaining notes are on the crystal's structure and ground state.", "Learned potentials relaxed some other structures of this formula and put them higher, and DFT didn't calculate them, so one may still be lower.", "In r²SCAN, a gap as narrow as this crystal's is often half the real one, or less."]}, "run_times": {"this_property": ["Our DFT code, r²SCAN single point (12 atoms, 45 k-points): 13 s on 4 vCPUs (AMD EPYC).", "Our DFT code, HSE06 single point (12 atoms, 54 k-points): 41 s on 16 vCPUs (AMD EPYC).", "Our DFT code, HSE06 single point with band energies, 2 runs (12 atoms, 54 k-points, bands at 4 k-points): 80 to 98 s each on 16 vCPUs (AMD EPYC).", "Our DFT code, r²SCAN single point with band energies (12 atoms, 72 k-points, bands at 4 k-points): 19 s on 4 vCPUs (Intel Xeon).", "Our DFT code, r²SCAN DFPT permittivity and Born charges with their ground state (12 atoms, 45 k-points): 3.4 min on 16 vCPUs (AMD EPYC).", "Our DFT code, r²SCAN DFPT Γ-point phonons with their ground state (12 atoms, 45 k-points): 11 min on 16 vCPUs (AMD EPYC).", "pydefect, finite-size charge corrections, 8 runs: 2 to 3 s each on 4 vCPUs, summing to 18 s.", "Its runs, timed or not, include those on the perfect crystal, and the semilocal search for the defect's structures."]}}